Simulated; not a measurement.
{"formula": "CrRh4CuGa2", "space_group": "P4/mmm", "property": "magnetic moments under pressure", "method": {"name": "r²SCAN, from cells of slightly less and more volume with the shape and atoms relaxed, at 0 K", "program": "dft", "known_error": "In our tests of r²SCAN on three strongly magnetic metals, the net moment's fall with pressure was within 12% of the measured one in two of them, but three times too small in YFe₂, and in 29 crystals whose d ln m/d ln V was 1 or more, another meta-GGA found no magnetic order in half, and typically differed by a factor of two in the rest."}, "notes": ["The remaining notes are on the crystal's structure and ground state.", "r²SCAN can give a metal moments that are too large, or that the real one lacks, and can choose the wrong order."], "values": {"log_moment_slope_with_log_volume": 1.08, "hydrostatic_bulk_modulus_GPa": 214}, "structure": {"cell": {"a": 4.205, "c": 6.003}, "sites": [["Cr", "1a", 0, 0, 0], ["Rh", "4i", 0, 0.5, 0.2491], ["Cu", "1d", 0.5, 0.5, 0.5], ["Ga", "1b", 0, 0, 0.5], ["Ga", "1c", 0.5, 0.5, 0]], "relaxed_in": "r²SCAN", "starting_structure": "a calculated one from the Open Quantum Materials Database"}, "ground_state": {"method": "r²SCAN", "program": "dft", "energy_above_hull_meV_per_atom": 0, "magnetic_order": "antiferromagnetic"}, "notes_on_the_results": {"notes": ["With 2% less and more volume (steps of 0.02 in ln V), and the shape and atoms relaxed, in the same magnetic order, the pressure changes by +4.49 and −4.06 GPa, which is a bulk modulus of 214 GPa. Each 1% of volume changes a by 0.34% and c by 0.33%.", "The integral of the spin density's size, which is 0.41 μB per atom, changes by −2.13% when squeezed and by +2.20% when stretched, so d ln m/d ln V is 1.08."]}, "run_times": {"this_property": ["r²SCAN relaxation in a fixed cell, 8 runs (16 atoms, 400 k-points, spin-polarised): from 35 s (1 step) to 72 s (3 steps) on 16 vCPUs (AMD EPYC), summing to 6.8 min."]}}